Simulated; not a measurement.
{"material": "amorphous Ag₁₃Si₁₀Te₆₇Se₁₀", "family": "selector and phase-change alloys", "design": {"base": "Te", "second": "Se", "second_percent": 10, "third": "Si", "third_percent": 10, "fourth": "Ag", "fourth_percent": 13}, "nominal_atomic_percent": {"Ag": 13.0, "Se": 10.0, "Si": 10.0, "Te": 67.0}, "method": "One cell of this glass, which learned potentials quenched from the melt and DFT then relaxed. One cell's values scatter about the glass's. The melts were cooled under a load, which was chosen to bring six trial glasses near their measured densities. So fast a quench leaves more disorder than a real glass has, and the composition may really crystallise or unmix. VASP then calculated the cells in r²SCAN+rVV10 at one k-point, without spin. A cell counts as relaxed if no force is over 0.15 eV/Å. A learned potential proposes how the ions follow a strain or a field, and directions in which it slides are pinned. That can leave one cell's modulus a fifth too high. The moduli are Voigt's averages, an upper bound. Neighbours are counted within 0.4 Å of the sum of their covalent radii but not across four-membered rings, and their means are over the atoms. The mean bond length averages each kind of bond's median. The formation energy is from the elements' crystals and molecules, whose runs had their own cutoff and k-meshes, with no correction. The electrons' responses are plain r²SCAN's. The spectrum is of independent electrons on a finer mesh, with the empty bands raised by HSE06's shift. Tauc's line is fitted where α is 100,000 to 400,000 per cm. The index is at 1550 nm, from that spectrum alone. The index leaves out the defects' absorption, below the Tauc gap or under 0.25 eV in r²SCAN. A nearly gapless cell's index can be a fifth from the others'.", "check_against_measurements": {"summary": "Against measurements on chalcogenide films and glasses, this method's mean error, and its root-mean-square error in a change, were: density 3% low and 4% (32 cases, and 1 with no value); Young's modulus 14% low and 20% (32 cases); index 7% high and 11% (18 cases); dielectric constant κ 4% high and 24% (8 cases, and 2 with no value); Tauc gap 22% low and 29% (27 cases). Over amorphous materials of all sorts, they were 1% high and 2% for 50 bond lengths, and 1% high and 13% for 53 coordination numbers. Between like materials the Tauc gap did no better than predicting no change. There were too few cases to judge dielectric constant κ. No formation energy or thermal conductivity was compared.", "properties": {"density": {"bar": "met", "least_change_taken_as_resolved": "10%"}, "Young's modulus": {"bar": "missed, with an error in a change of 20%, against a bar of 13% and 44% for predicting no change", "least_change_taken_as_resolved": "22%"}, "refractive index": {"bar": "missed, with an error in a change of 11%, against a bar of 3.5% and 22% for predicting no change", "least_change_taken_as_resolved": "13%"}, "mean bond length": {"bar": "missed, with an error in a change of 2.7% among films, against a bar of 2% and 22% for predicting no change", "least_change_taken_as_resolved": "4%"}, "mean coordination number": {"bar": "missed, with an error in a change of 13% (15% among films), against a bar of 10% and 69% for predicting no change", "least_change_taken_as_resolved": "17%"}}, "failed": {"Tauc gap, between like materials": "an error in a change of 29%, against a bar of 9% and 24% for predicting no change"}}, "atoms_in_the_cell": {"Ag": 14, "Se": 10, "Si": 10, "Te": 69}, "density_g_per_cm3": 5.76, "youngs_modulus_gpa": 23.338, "mean_coordination": 3.126, "mean_bond_length_angstrom": 2.761, "formation_energy_ev_per_atom": 0.028, "refractive_index": 4.315, "tauc_gap_ev": 0.606, "bulk_modulus_gpa": 20.023, "shear_modulus_gpa": 8.936, "hse06_gap_between_levels_at_gamma_ev": 0.274, "failures": ["It gave no response to a field. Its gap in r²SCAN is under 0.25 eV, which is too narrow for a finite field."], "structure_from_the_learned_potential": {"cubic_cell_side_angstrom": 14.654, "positions_angstrom": {"Ag": [[12.511, 6.013, 2.202], [11.743, 2.205, 4.843], [10.947, 2.581, 1.529], [2.233, 2.962, 5.699], [2.004, 4.188, 0.55], [12.908, 10.704, 6.773], [6.731, 7.985, 6.369], [8.656, 3.81, 10.681], [0.836, 7.453, 12.241], [10.503, 1.794, 13.29], [7.019, 3.821, 5.416], [0.614, 12.021, 9.792], [10.098, 2.624, 7.066], [0.934, 6.997, 7.153]], "Se": [[8.236, 11.114, 11.952], [5.285, 3.283, 2.403], [1.988, 5.179, 10.946], [10.539, 7.311, 11.904], [5.82, 6.098, 0.359], [10.752, 11.922, 14.266], [11.699, 9.216, 14.639], [3.158, 9.345, 4.727], [2.892, 10.225, 14.339], [9.226, 6.539, 0.682]], "Si": [[9.86, 8.204, 13.845], [5.948, 11.066, 12.019], [3.315, 12.437, 0.105], [1.106, 10.206, 4.427], [4.585, 1.517, 3.768], [12.291, 12.674, 12.711], [8.018, 9.703, 13.776], [7.715, 5.536, 13.925], [0.665, 10.121, 0.2], [4.294, 7.282, 9.534]], "Te": [[9.779, 8.991, 3.931], [5.519, 12.965, 13.666], [1.599, 1.411, 11.242], [6.015, 0.385, 11.261], [8.691, 4.015, 3.096], [12.491, 14.152, 4.983], [2.717, 8.847, 10.846], [9.896, 8.805, 8.602], [1.156, 9.521, 8.659], [12.823, 8.992, 9.148], [10.801, 11.762, 5.075], [2.922, 1.396, 0.696], [13.035, 2.73, 7.456], [7.928, 10.736, 1.446], [6.323, 8.752, 9.051], [6.036, 14.109, 3.183], [12.613, 1.406, 9.942], [11.12, 12.145, 10.524], [7.659, 13.99, 6.632], [11.833, 4.63, 14.559], [12.946, 0.355, 13.178], [3.684, 5.699, 13.398], [14.041, 5.215, 11.236], [2.149, 1.024, 3.424], [2.914, 13.2, 10.473], [10.278, 7.16, 6.158], [5.509, 9.756, 2.742], [13.003, 12.914, 8.631], [3.694, 11.848, 6.315], [13.186, 6.288, 8.528], [8.611, 1.507, 4.852], [1.354, 13.966, 14.16], [6.796, 2.332, 9.327], [0.399, 11.486, 2.319], [9.09, 11.338, 7.402], [2.515, 6.692, 1.859], [3.765, 12.487, 2.626], [6.877, 5.47, 7.613], [5.178, 5.328, 10.949], [7.843, 3.076, 13.431], [9.618, 5.088, 8.233], [4.127, 2.032, 12.369], [0.055, 4.374, 2.699], [6.484, 7.088, 3.716], [2.019, 3.124, 9.078], [7.104, 10.538, 5.319], [11.005, 4.912, 4.3], [8.89, 0.589, 8.771], [6.815, 1.346, 0.867], [13.976, 8.609, 5.208], [0.239, 4.738, 5.453], [13.455, 1.878, 2.624], [14.3, 3.581, 13.747], [9.543, 0.198, 1.954], [5.682, 8.876, 13.222], [8.037, 6.444, 11.535], [11.92, 13.181, 2.396], [11.324, 3.519, 11.205], [3.632, 14.336, 7.924], [4.824, 2.157, 6.136], [5.148, 11.412, 9.642], [4.227, 5.459, 3.934], [14.478, 11.314, 12.712], [0.951, 12.343, 5.815], [12.349, 8.706, 2.684], [3.534, 6.148, 7.463], [9.15, 14.025, 13.931], [0.167, 7.676, 0.209], [0.922, 0.941, 7.369]]}}, "structure_relaxed_by_dft": {"cubic_cell_side_angstrom": 14.862, "positions_angstrom": {"Ag": [[12.624, 6.006, 2.093], [11.724, 2.182, 4.734], [11.498, 2.295, 1.221], [2.718, 3.456, 5.642], [1.877, 4.365, 0.548], [13.142, 10.837, 6.787], [6.888, 8.194, 6.567], [8.886, 3.98, 10.814], [0.395, 7.407, 12.502], [10.903, 1.165, 13.256], [7.326, 3.808, 6.005], [0.294, 12.063, 10.392], [10.261, 2.903, 7.114], [0.932, 7.167, 7.203]], "Se": [[8.183, 11.213, 12.236], [5.602, 3.404, 2.516], [2.07, 4.83, 11.226], [10.605, 7.503, 12.142], [5.843, 6.261, 0.305], [10.801, 12.023, 14.475], [11.759, 9.239, 0.097], [3.23, 9.49, 4.916], [2.717, 10.959, 13.999], [9.318, 6.562, 0.696]], "Si": [[9.891, 8.284, 14.128], [5.887, 11.274, 12.382], [3.29, 12.928, 0.14], [1.184, 10.252, 4.456], [4.919, 1.571, 3.873], [12.302, 12.516, 12.768], [8.003, 9.755, 14.043], [7.747, 5.647, 14.132], [0.666, 10.441, 0.014], [4.161, 7.34, 9.734]], "Te": [[10.17, 9.196, 3.963], [5.569, 13.306, 13.951], [1.669, 1.383, 11.3], [6.087, 0.396, 11.479], [8.484, 4.397, 3.462], [12.744, 14.479, 4.94], [2.451, 8.689, 11.112], [10.019, 8.864, 8.503], [1.184, 9.792, 8.884], [13.126, 9.143, 9.157], [11.101, 11.974, 4.975], [3.187, 1.781, 0.835], [13.167, 2.655, 7.447], [7.974, 10.853, 1.474], [6.042, 9.014, 9.202], [6.126, 14.296, 3.139], [12.94, 1.346, 9.952], [11.008, 12.235, 10.589], [8.064, 14.312, 6.627], [11.992, 4.571, 14.663], [13.349, 14.717, 13.013], [3.741, 5.668, 13.544], [14.364, 5.076, 11.397], [2.445, 1.357, 3.531], [2.564, 13.585, 10.67], [10.446, 7.24, 6.134], [5.656, 9.892, 2.792], [13.043, 12.935, 8.814], [3.65, 12.006, 6.485], [13.442, 6.422, 8.646], [8.835, 1.663, 4.862], [1.475, 14.668, 14.627], [6.954, 2.373, 9.566], [0.612, 11.662, 2.306], [9.374, 11.402, 7.433], [2.557, 6.829, 1.861], [3.729, 12.765, 2.655], [6.994, 5.763, 7.891], [5.251, 5.47, 11.132], [8.056, 3.221, 13.596], [9.781, 5.318, 8.365], [4.264, 2.139, 12.461], [0.042, 4.556, 2.812], [6.442, 7.355, 3.946], [2.014, 2.964, 8.979], [7.387, 10.695, 5.459], [11.105, 4.831, 4.194], [9.111, 0.799, 8.811], [7.144, 1.481, 0.796], [14.24, 8.683, 5.251], [0.383, 4.785, 5.557], [13.814, 1.985, 2.846], [14.498, 3.505, 13.915], [9.725, 0.33, 1.911], [5.593, 9.071, 13.58], [8.13, 6.583, 11.73], [12.178, 13.38, 2.439], [11.427, 3.165, 11.486], [3.533, 14.479, 8.031], [5.062, 2.146, 6.298], [5.003, 11.54, 10.018], [4.339, 5.426, 3.917], [14.085, 10.684, 12.683], [0.922, 12.356, 5.885], [12.625, 8.704, 2.656], [3.443, 6.146, 7.67], [9.223, 14.133, 14.177], [0.342, 7.961, 0.298], [0.941, 0.872, 7.338]]}}, "run_times": ["melt and quench on the learned potential PET-MAD-S 1.6 (with VASP's single points, to correct its pressure), 6 runs (97 to 103 atoms): 4,272 to 6,288 s each on 4 vCPUs (AMD EPYC).", "r²SCAN+rVV10 relaxation in VASP, 6 runs (97 to 103 atoms): 893 to 1,984 s each on 16 vCPUs (AMD EPYC, Intel Xeon).", "a step, with no result, 4 runs: 112 to 10,080 s each on 16 vCPUs (AMD EPYC, Intel Xeon).", "r²SCAN+rVV10 elastic constants in VASP, 6 runs (97 to 103 atoms): 1,228 to 2,402 s each on 16 vCPUs (AMD EPYC, Intel Xeon).", "HSE06 levels in VASP, 4 runs (97 to 103 atoms): 211 to 272 s each on 16 vCPUs (AMD EPYC, Intel Xeon).", "r²SCAN optical spectrum in VASP, 4 runs (97 to 103 atoms): 607 to 902 s each on 16 vCPUs (AMD EPYC, Intel Xeon)."]}